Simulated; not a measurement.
{"formula": "Hf2MoPd", "space_group": "P4/mmm", "property": "optical response and colour of a metal", "method": {"name": "r²SCAN", "program": "dft", "known_error": "In our tests on 21 metals, its reflectance near 633 nm missed the measured one by 4 percentage points in the median, but by 19 to 28 in copper, TiN and AuAl₂, and in an earlier test by 38 in VN."}, "notes": ["The spectrum is that of independent particles, without local fields or spin–orbit coupling. The free electrons' damping isn't calculated, but taken as 0.1 eV. The transitions between bands are smeared by 0.1 eV, and their lifetimes, which would smooth peaks and dips, are left out.", "A reflectance is a flat surface's at normal incidence, and the colour is that of its mirror reflection in daylight. They and ε are means over polarisations. The film is free-standing and has that mean ε, and the sunlight is AM1.5G. The sphere is far smaller than the wavelength, and a value for a range is a mean over photon energy.", "The lowest plasmon is taken as the first energy at which ε₁ rises through zero with an ε₂ under 2, or under 5 if that zero is sharp. The strongest peak of energy loss can lie far higher. Over 8 eV ε₁ often grazes zero, so the plasmon can be many eV wide, and another zero could have counted. Its energy hasn't been tested against measurement."], "caution": "The crystal's structure or ground state is in some doubt; see the notes after the results.", "structure": {"cell": {"a": 3.324, "c": 6.538}, "sites": [["Hf", "2g", 0, 0, 0.241], ["Mo", "1c", 0.5, 0.5, 0], ["Pd", "1d", 0.5, 0.5, 0.5]], "relaxed_in": "r²SCAN", "starting_structure": "a calculated one from the Open Quantum Materials Database"}, "values": {"unscreened_plasma_energy_of_free_electrons_eV": 4.74, "least_unscreened_plasma_energy_over_polarisations_eV": 4.21, "polarisation_of_plasmon_and_onset": "across c", "lowest_plasmon_eV": 13.12, "interband_onset_eV": null, "reflectance_percent": {"450 nm": 49, "550 nm": 53, "633 nm": 52, "650 nm": 52}, "permittivity_at_633_nm": {"ε1": 2.8, "ε2": 22}, "interband_ε2": {"0.5 eV": 58, "0.75 eV": 48, "1 eV": 37, "1.25 eV": 28, "1.5 eV": 22, "2 eV": 22, "3 eV": 17, "5 eV": 13}, "colour_CIELAB": {"L*": 77, "a*": -1, "b*": 3, "C*": 4}, "sunlight_absorbed_by_an_opaque_piece_percent": 42, "daylight_through_a_10_nm_film_percent": 22, "width_of_hyperbolic_range_eV": 0.0, "absorption_of_a_small_sphere_in_water_um2_per_um3": {"400 to 700 nm": 13, "700 to 1350 nm": 5.6}, "mean_interband_ε2_from_800_to_2500_nm": 38}, "ground_state": {"method": "r²SCAN", "program": "dft", "energy_above_hull_meV_per_atom": 0, "magnetic_order": "none"}, "notes_on_the_results": {"notes": ["The free electrons' plasma energy is 4.74 eV (5.0 across c and 4.2 along c). The plasmon is given for light polarised across c, where the crystal conducts best. That polarisation's ε₁ first rises through zero at 1.47 eV, but with an ε₂ of 26 that is too damped to count as a plasmon. The lowest zero that is sharp, or has little loss, is the plasmon at 13.12 eV.", "For light polarised across c, the ε₂ of the transitions between bands is already over 1 at 0.3 eV, the lowest energy that is looked at, so no onset is given. A clear window, in which it stays under 1 just above the plasmon, is looked for only where the plasmon lies under 5 eV.", "At 633 nm, by axis, ε is 2.5 + 26i across c and 3.4 + 13i along c. Depending on the polarisation, it reflects 56% across c and 43% along c, a contrast of 14 points by the unrounded values.", "The absorption of a small sphere of it in water has no strong, clear peak between 0.5 and 5 eV, but rises to 42 μm² per μm³ by 5 eV. The sphere's plasmon needs ε₁ near −3.5 and a small ε₂.", "From 2.06 eV to 2.83 eV, ε₁ is negative for one polarisation and positive for another, and that is the widest of several such stretches. But to count as hyperbolic it has to be larger in size than ε₂ in both, and no such range is 0.05 eV wide. Within that stretch it comes nearest at 2.32 eV, where ε is −2.9 + 20i across c and 8.7 + 16i along c.", "The remaining notes are on the crystal's structure and ground state.", "Learned potentials relaxed some other structures of this formula and put them higher, and DFT didn't calculate them, so one may still be lower."]}, "run_times": {"this_property": ["r²SCAN single point with independent-particle optics (4 atoms, 810 k-points, 42 empty bands): 13 min on 4 vCPUs (AMD EPYC)."]}}